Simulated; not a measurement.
{"formula": "Rb2NaTiCl6", "space_group": "Immm", "property": "effective masses", "method": {"name": "r²SCAN+U+rVV10 without spin–orbit coupling or phonons, as the bare bands' conductivity masses, averaged over each edge's carriers at 300 K", "program": "The DFT code and BoltzTraP2 26.3.1"}, "notes": ["A carrier's mass is the harmonic mean over directions.", "The distance to the next band is the least at one k-point, among the states within 0.1 eV of the edge.", "A density-of-states mass is that of one band with both spins which would hold as many carriers.", "The moments are held in their order, which a real crystal may have lost at 300 K. Another order, even of nearly the same energy, can halve or double a heavy mass.", "These masses can depend strongly on the U, and with the same U two codes differed by a quarter in one of our tests. Real carriers in such a crystal may hop as small polarons, which are left out.", "Coordinates of k are in the reciprocal axes of the conventional cell.", "The remaining notes are on the crystal's structure and ground state.", "In our tests on five chlorides and bromides, the gap in r²SCAN with a U was up to 1.5 eV too narrow.", "r²SCAN+U+rVV10 can choose the wrong magnetic order, or give one to a crystal that really has none.", "A U can give moments to a compound with one d electron that really has none, as it does the metal SrVO₃, and VO₂, whose ions really pair.", "With a U, an order of the d orbitals can distort a crystal far more than it really does."], "caution": "Some of these results are doubtful; see the notes after them.", "structure": {"cell": {"a": 7.154, "b": 7.223, "c": 10.224}, "sites": [["Rb", "4i", 0, 0, 0.2508], ["Na", "2b", 0, 0.5, 0.5], ["Ti", "2d", 0.5, 0, 0.5], ["Cl", "4j", 0.5, 0, 0.2611], ["Cl", "8n", 0.2371, 0.2618, 0]], "relaxed_in": "r²SCAN+U+rVV10 (U = 1.4 eV on Ti)", "starting_structure": "a calculated one from the Alexandria database"}, "values": {"electron_mass_mₑ": 3.9, "electron_masses_by_direction_mₑ": {"along a": 2.1, "along b": 4.1, "along c": 23}, "electron_density_of_states_mass_mₑ": 2.8, "effective_density_of_conduction_states_at_300_K_per_cm3": 1.2e+20, "conduction_bottom_at": "zone-boundary point k = (0, 0, 1)", "distance_to_the_next_conduction_band_of_its_spin_eV": 0.02, "distance_to_the_conduction_bottom_of_the_other_spin_eV": 0.64, "hole_mass_mₑ": 4.1, "hole_masses_by_direction_mₑ": {"along c": 3.0, "along a": 4.1, "along b": 6.6}, "hole_density_of_states_mass_mₑ": 2.3, "effective_density_of_valence_states_at_300_K_per_cm3": 9e+19, "valence_top_at": "zone-boundary point k = (0, 0, 1)", "distance_to_the_next_valence_band_of_its_spin_eV": 1.7, "distance_to_the_valence_top_of_the_other_spin_eV": 1.71}, "ground_state": {"method": "r²SCAN+U+rVV10", "program": "dft", "energy_above_hull_meV_per_atom": 0, "magnetic_order": "ferromagnetic", "kind_of_order_is_decided_in_this_method": false}, "notes_on_the_results": {"notes": ["The remaining notes are on the crystal's structure and ground state.", "The crystal's structure is within 0.1 Å of space group Fm-3m.", "The crystal's relaxation began in space group Fm-3m with 10 atoms in the primitive cell, and didn't keep that symmetry.", "The magnetic order is undecided, since the lowest states are too close to rank with confidence. The spins lie 7.2 Å or more apart and hardly couple, so they would be paramagnetic at all but the lowest temperatures.", "The gap depends on the order: in r²SCAN+U+rVV10 and on the same k-points, another state, with opposed spins and no net moment, has a gap that is 0.20 eV wider."], "on_the_method": {"known_error": "We have no test on magnets or on bands as narrow as its electrons' and holes', whose masses depend strongly on the functional and the U, and whose real carriers often hop as small polarons."}}, "run_times": {"this_property": ["r²SCAN+U+rVV10 single point with band energies, 5 runs (10 atoms, 144 k-points, spin-polarised): from 16 s (bands at 43 k-points) to 29 s (bands at 198 k-points) on 16 vCPUs (Intel Xeon), summing to 2.0 min.", "BoltzTraP2, band interpolation and Boltzmann transport (10 atoms, 3 bands, 251 irreducible k-points): 3 s on 4 vCPUs (AMD EPYC).", "Together these used 32 vCPU-minutes."]}}